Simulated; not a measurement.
{"formula": "FeCoIr", "space_group": "I4mm", "property": "electric field gradients and quadrupole couplings", "method": {"name": "r²SCAN", "program": "dft", "known_error": "These runs use the DFT code's usual PAW data, as the ground state did."}, "notes": ["The gradients are for atoms at rest. Vzz is the tensor's principal value of largest size. A coupling is the size of eQVzz/h, for the isotope's tabulated quadrupole moment Q (Stone, IAEA, INDC(NDS)-0833, 2021).", "Spin–orbit coupling is left out, which can move the gradients at and beside Ir. In our tests it moved some heavy elements' by next to nothing, and Bi's in Bi₂Se₃ by over half.", "The gradients are those of the magnetic state, whose order, uneven filling of the orbitals or slight distortion can give a site a gradient or an asymmetry that the structure's symmetry forbids. Where it makes a site's atoms differ, the largest is given. An NQR line leaves out the hyperfine field of that order, which would split it.", "The remaining notes are on the crystal's structure and ground state.", "r²SCAN puts the magnetic metals Cr, Fe and Co too low in energy beside many of their compounds, so one that has been made can seem unstable, most of all where that element is among its competing phases.", "The magnetic orders were compared without spin–orbit coupling, which is strong on Ir, and can change which is lowest.", "r²SCAN can give a metal moments that are too large, or that the real one lacks, and can choose the wrong order."], "caution": "Some of these results are doubtful; see the notes after them.", "structure": {"cell": {"a": 2.9, "c": 9.005}, "sites": [["Fe", "2a", 0, 0, 0], ["Co", "2a", 0, 0, 0.3514], ["Ir", "2a", 0, 0, 0.6723]], "relaxed_in": "r²SCAN", "starting_structure": "a calculated one from the Alexandria database"}, "values": {"sites": {"Fe": {"Vzz_1e21_V_per_m2": 0.73, "asymmetry": 0.0}, "Co": {"Vzz_1e21_V_per_m2": 1.64, "asymmetry": 0.0, "isotope": "59Co", "quadrupole_coupling_size_MHz": 16.6, "highest_NQR_line_MHz": 3.56}, "Ir": {"Vzz_1e21_V_per_m2": 2.96, "asymmetry": 0.0, "Vzz_axis": "along c", "isotope": "191Ir", "quadrupole_coupling_size_MHz": 58.4, "highest_NQR_line_MHz": 29.2}}}, "ground_state": {"method": "r²SCAN", "program": "dft", "energy_above_hull_meV_per_atom": 39, "magnetic_order": "ferromagnetic"}, "notes_on_the_results": {"notes": ["By Löwdin's projections in the DFT code, Ir's d orbitals hold 8.12 electrons, and dxy + dx²−y² − (dxz + dyz)/2 − dz² is −0.02, with z along the axis of Vzz. These counts move charge from anions to cations, so they compare only between sites with like neighbours, and to about 0.03 electron. A positive imbalance makes Vzz more positive, but uneven p orbitals, which aren't counted, often outweigh it.", "The gradient at Ir is less sure than the known error says.", "At Fe and Co, a coarser mesh of k-points may change the gradient by up to a quarter, or by 0.04 × 10²¹ V/m² where it is small.", "The remaining notes are on the crystal's structure and ground state.", "The crystal's relaxation moved far from the starting structure.", "The crystal's relaxation began in space group Imm2 with 3 atoms in the primitive cell, and ended within 0.03 Å of the higher symmetry of space group I4mm."]}, "run_times": {"this_property": ["r²SCAN single point with electric field gradients (3 atoms, 26,244 k-points, spin-polarised): 2.0 min on 16 vCPUs (Intel Xeon).", "r²SCAN single point with electric field gradients on a coarser k-mesh as a check (3 atoms, 10,800 k-points, spin-polarised): 2.0 min on 4 vCPUs (Intel Xeon).", "r²SCAN single point (3 atoms, 6,561 k-points, spin-polarised): 54 s on 4 vCPUs (AMD EPYC).", "Together these used 43 vCPU-minutes."]}}